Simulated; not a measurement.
{"formula": "CsYTe3O8", "space_group": "R-3", "property": "relaxed structure and ground state", "method": {"name": "HSEsol", "program": "dft", "in_general": "The crystal is relaxed with density functional theory in a plane-wave PAW code, using HSEsol, a hybrid of PBEsol with a quarter of exact exchange at short range, with spin. DFT starts from a learned potential's guess (PET-MAD or PET-OMat) where that lies near the starting structure, and from the starting structure too where the guess goes far. A few collinear magnetic orders are tried wherever a moment survives, and the relaxation keeps the starting symmetry unless such an order lowers it. All this is at 0 K, for perfectly ordered crystals, without zero-point energy, spin–orbit coupling, a Hubbard U or long-range dispersion forces. Here r²SCAN relaxes each crystal first and searches its magnetic orders. HSEsol then relaxes it again on a coarser k-mesh, and its energy is corrected to the usual mesh by the change that r²SCAN shows between the two. In HSE06, where we tested it, that leaves an error of about 2 meV per atom in an insulator, and up to 20 in a metal. Where both functionals give a crystal no moments and a gap of over 0.15 eV, and r²SCAN shows that the coarser mesh displaces its structure, that is corrected in the same way.", "caveats": ["HSEsol keeps HSE06's screening length, which HSE06's authors chose partly by its agreement with 13 solids' measured band gaps, and this crystal may have been among them."]}, "structure": {"cell": {"a": 7.244, "c": 28.777}, "sites": [["Cs", "6c", 0, 0, 0.1424], ["Y", "3a", 0, 0, 0], ["Y", "3b", 0, 0, 0.5], ["Te", "18f", 0.0012, 0.5011, 0.9407], ["O", "6c", 0, 0, 0.2618], ["O", "6c", 0, 0, 0.3833], ["O", "18f", 0.0057, 0.25, 0.9511], ["O", "18f", 0.0402, 0.5142, 0.1224]], "relaxed_in": "HSEsol", "starting_structure": "a measured one from the Crystallography Open Database", "before_relaxation": {"space_group": "R-3", "cell": {"a": 7.377, "c": 28.933}, "sites": [["Cs", "6c", 0, 0, 0.1426], ["Y", "3a", 0, 0, 0], ["Y", "3b", 0, 0, 0.5], ["Te", "18f", 0.0017, 0.4951, 0.94], ["O", "6c", 0, 0, 0.2593], ["O", "6c", 0, 0, 0.3819], ["O", "18f", 0.0063, 0.2477, 0.9513], ["O", "18f", 0.0424, 0.5274, 0.1228]]}}, "values": {"volume_Å3_per_atom": 16.76, "density_g_per_cm3": 5.58, "formation_energy_eV_per_atom": -1.755, "band_gap_eV": 4.63, "least_direct_gap_eV": 4.7, "magnetic_order": "none"}, "measured": ["Measured at 298 K: a = 7.377 Å and c = 28.933 Å (Kim et al., Inorganic Chemistry, 2014; COD 4341956). The relaxed volume is 4.1% smaller. In the measured cell, the relaxed fractional coordinates put every atom within 0.10 Å of its measured place."], "notes_on_the_results": {"notes": ["Relaxed CsYTe₃O₈: space group R-3, 26 atoms in the primitive cell, 16.76 Å³ per atom, 5.58 g/cm³", "Neighbours: Cs has 13 O at 3.06 to 3.72 Å. Y1 has 6 O at 2.28 Å [YO₆ octahedron, angles 86 to 94°]. Y2 has 6 O at 2.24 Å [YO₆ octahedron]. Te has 4 O (2 at 1.84 to 1.86 and 2 at 2.11 to 2.12 Å, the nearest two 101° apart). O1 has 3 Te at 2.11 Å and 1 Cs at 3.44 Å. O2 has 3 Te at 2.12 Å. O3 has 1 Te at 1.86 Å, 1 Y at 2.28 Å and 1 Cs at 3.23 Å. O4 has 1 Te at 1.84 Å, 1 Y at 2.24 Å and 3 Cs (1 at 3.06, 1 at 3.63 and 1 at 3.72 Å).", "Formation energy: −1.755 eV per atom, from bcc Cs (space group Im-3m), hcp Y (space group P6_3/mmc, ferromagnetic in the lowest state that our search found in HSEsol, unlike the real metal), trigonal Te (space group P3_121) and O₂ molecules.", "Magnetism: no moments.", "r²SCAN had relaxed the crystal to 17.44 Å³ per atom.", "Band gap (HSEsol): 4.63 eV, indirect, from a point near k = (0, 0.38, 0.58) to a point near k = (0.35, 0.29, 0.52). The least direct gap is 4.70 eV, at a point near k = (0.49, −0.19, 0.13). On this structure r²SCAN's gap is 3.88 eV, and its least direct gap is 3.94 eV. Here k is in the reciprocal axes of the conventional cell."]}, "run_times": {"this_calculation": ["r²SCAN single point, 2 runs (26 atoms): 5 s (16 k-points) and 13 s (25 k-points, spin-polarised) on 4 vCPUs (AMD EPYC).", "r²SCAN single point, 2 runs (26 atoms, 81 k-points): 9 to 14 s each on 16 vCPUs.", "r²SCAN relaxation (26 atoms, 25 k-points, 6 steps): 6 s on 16 vCPUs (AMD EPYC).", "HSEsol relaxation (26 atoms, 16 k-points, 8 steps): 8.2 min on 16 vCPUs (AMD EPYC).", "r²SCAN single point with band energies, 3 runs (26 atoms, 25 k-points): from 14 s (bands at 30 k-points) to 19 s (bands at 52 k-points) on 16 vCPUs (Intel Xeon), summing to 50 s.", "HSEsol single point with band energies (26 atoms, 16 k-points, bands at 3 k-points): 2.3 min on 16 vCPUs (Intel Xeon).", "Together these used 3.2 vCPU-hours."]}}